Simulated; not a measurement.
{"formula": "Pb7Br2F12", "space_group": "P-6", "property": "second-order optical susceptibility", "method": {"name": "r²SCAN perturbation theory to third order, for the electrons at low frequency with the ions held", "program": "The DFT code, with our own scripts for the figures over directions", "known_error": "In our tests on 17 crystals with gaps over 1.5 eV in r²SCAN, a main entry was typically 15% from the one measured with infrared light and at worst 3 times it, in NaNO₂, and small entries were far rougher."}, "notes": ["The response has local fields but no excitons, and keeps r²SCAN's own gap, which is about 4.5 eV on its k-mesh, though a mesh can miss the band edges.", "d is half of χ⁽²⁾, in Voigt's notation with x along a and z along c. Symmetry, and Kleinman's at low frequency, gives the entries that aren't listed, and all change sign in the inverted crystal.", "A powder's d is Kurtz and Perry's root mean square over orientations, which ignores phase matching. The largest d is a size, without its sign.", "Miller's ratio is the powder's d over the cube of the mean linear susceptibility.", "The tests that give the known error had no compound of Pb.", "The values leave out spin–orbit coupling.", "The remaining notes are on the crystal's structure and ground state.", "Without spin–orbit coupling, the gap in r²SCAN of a halide of Tl or Pb is typically about 10% too narrow.", "With spin–orbit coupling a gap in r²SCAN is usually too narrow, so it needn't be nearer the real one than the gap without."], "caution": "Some of these results are doubtful; see the notes after them.", "values": {"powder_d_pm_per_V": 0.33, "largest_d_with_pump_and_harmonic_polarised_alike_pm_per_V": 0.48, "light_polarised_for_that_d": "at θ = 90° from z and φ = −27° from x", "d_pm_per_V": {"d22": 0.47, "d11": 0.08}, "refractive_indices_for_light_polarised": {"across c": 1.946, "along c": 2.004}, "miller_ratio_pm_per_V": 0.014}, "structure": {"cell": {"a": 10.349, "c": 4.011}, "sites": [["Pb", "1a", 0, 0, 0], ["Pb", "3j", 0.4099, 0.0993, 0], ["Pb", "3k", 0.1062, 0.7133, 0.5], ["Br", "1c", "1/3", "2/3", 0], ["Br", "1f", "2/3", "1/3", 0.5], ["F", "3j", 0.1165, 0.276, 0], ["F", "3j", 0.4337, 0.3852, 0], ["F", "3k", 0.0402, 0.4247, 0.5], ["F", "3k", 0.2049, 0.1267, 0.5]], "relaxed_in": "r²SCAN", "starting_structure": "a measured one from the Crystallography Open Database"}, "ground_state": {"method": "r²SCAN", "program": "dft", "energy_above_hull_meV_per_atom": 0, "magnetic_order": "none"}, "notes_on_the_results": {"notes": ["A vibration at Γ is imaginary, at 48i cm⁻¹, so in r²SCAN the crystal would distort, unless zero-point motion or heat holds it. The values are for the structure as it stands."]}, "run_times": {"this_property": ["r²SCAN DFPT Raman tensors and χ⁽²⁾ with their ground state (21 atoms, 16 k-points, 63-point k-mesh for the density and further k-points of its own for the field's response): 2.2 min on 16 vCPUs (AMD EPYC)."]}}